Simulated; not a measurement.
{"formula": "CdSbI", "space_group": "P2_1/m", "property": "refractive index and optical absorption", "method": {"name": "r²SCAN+rVV10 by independent particles, moved to HSE06's gap, without excitons, local fields, phonons or spin–orbit coupling", "program": "dft", "known_error": "In our tests on 54 crystals with direct gaps over 1.2 eV, it missed the refractive index measured below the gap by 3% on average, while Abbe numbers were about a quarter too high, and absorption near the edge was often only half the measured."}, "notes": ["Local fields would lower the index and the absorption most for light polarised perpendicular to its layers. In our tests on four layered semiconductors, that index less the one within the layers was 0.2 to 0.6 too high, so a large birefringence may be half the real one, and a small one many times too small or of the wrong sign. If p, d or f levels of Sb and I form a band edge, spin–orbit coupling mixes them, which can brighten a weak or forbidden transition, though not one that parity forbids, and can shrink the spread between polarisations.", "The onsets share the error of HSE06's gap. In our tests on 31 oxides and halides of Zn, Cd, Ga, In, Ge, Sn or Sb, HSE06's gap was nearly always narrower than the measured one, by 0.55 eV on average.", "Coordinates of k are in the reciprocal axes of the conventional cell."], "caution": "Some of these results are doubtful; see the notes after them.", "values": {"refractive_index_at_long_wavelengths": 2.69, "electronic_permittivity": 7.25, "refractive_index_at_589_nm": 3.07, "refractive_index_at_589_nm_by_polarisation": {"at 27° from c": 2.98, "along b": 3.08, "at 17° from a": 3.15}, "birefringence_at_long_wavelengths": 0.116, "birefringence_at_589_nm": 0.166, "abbe_number": null, "onset_of_direct_absorption_at_1_per_μm_eV": 1.4, "onset_above_band_gap_eV": 0.42, "onset_of_direct_absorption_at_10_per_μm_eV": 2.48, "direct_absorption_at_589_nm_per_μm": 3.4, "efficiency_of_an_ideal_solar_cell_0.5_μm_thick_by_direct_absorption_percent": 23.3}, "structure": {"cell": {"a": 4.903, "b": 4.283, "c": 10.977, "beta": 100.02}, "sites": [["Cd", "2e", 0.0394, 0.25, 0.2127], ["Sb", "2e", 0.4992, 0.25, 0.0851], ["I", "2e", 0.7889, 0.25, 0.6229]], "relaxed_in": "r²SCAN+rVV10", "starting_structure": "a calculated one from the Alexandria database"}, "ground_state": {"method": "r²SCAN+rVV10", "program": "dft", "energy_above_hull_meV_per_atom": 40, "magnetic_order": "none"}, "notes_on_the_results": {"notes": ["Every transition is moved up by 0.37 eV, which makes the least direct gap 0.97 eV, as in HSE06. That is also its band gap.", "The transition across r²SCAN+rVV10's least direct gap, at the zone-boundary point k = (0, 0, 0.5), is weak: its Kane energy 2|p|²/m is 0.50 eV, as a mean over polarisations. The first transition at that point whose mean Kane energy is 1 eV or more lies 0.97 eV higher.", "Direct absorption that is under 1 per μm, but can still matter in a thick piece, begins at the least direct gap of 0.97 eV.", "Some polarisation reaches 1 per μm at 1.01 eV, and at 2.39 eV all of them do, a spread of 1.37 eV. The first polarisation lies at 8° from a and the last along b, 90° apart.", "Up to 8 eV, the mean ε₂, smoothed by 0.1 eV, has a peak of 10 at 4.3 eV.", "Light of 589 nm lies above the direct gap, so the index there is the real part of a complex one, which we haven't tested and which can change fast with the wavelength. The mean index rises by 0.4352 from 656 to 486 nm, for an Abbe number of 4.8, which doesn't count, since the crystal absorbs at or near those wavelengths.", "Sunlight (AM1.5G) offers 49.6 mA/cm² above the band gap of 0.97 eV, of which a film 500 nm thick on a mirror, with no reflection at its front, absorbs 37.3. With only the radiative loss of a perfect absorber with that gap, a film's efficiency would be 23.3%.", "Spin–orbit coupling, which is left out, narrows the least direct gap by 0.08 eV, and may move the onsets by as much.", "The remaining notes are on the crystal's structure and ground state.", "At its size, the gap in r²SCAN+rVV10 is typically 20 to 40% too narrow, by our tests, and can be under half the real one."]}, "run_times": {"this_property": ["HSE06 single point with band energies (6 atoms, 64 k-points, bands at 3 k-points): 21 s on 16 vCPUs (Intel Xeon).", "r²SCAN+rVV10 single point with independent-particle optics (6 atoms, 144 k-points, 72-point k-mesh for the optics, 91 bands, k·p interpolation between the k-points): 63 s on 4 vCPUs (Intel Xeon).", "r²SCAN+rVV10 single point with independent-particle optics (6 atoms, 144 k-points, 1 k-point for the optics, 11 empty bands): 28 s on 4 vCPUs (Intel Xeon).", "Together these used 12 vCPU-minutes."]}}